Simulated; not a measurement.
{"formula": "MgAl2O4", "space_group": "Fd-3m", "property": "a dopant's or impurity's charge states, levels and formation energy", "of": {"defect": "interstitial H"}, "series": ["Guests between the atoms in MgAl2O4 (Fd-3m)", "H between the atoms in different crystals"], "results": {"r²SCAN": {"method": {"name": "r²SCAN supercell at one k-point, searched from several starting structures in PBEsol, corrected for its size, and set against HSE06's band edges, with the energies of the states that are stable or nearly so from a larger supercell of 182 atoms", "program": "VASP 6.6.1 for the supercells and the alignment of the band edges, and our DFT code for the host's permittivities, gap in HSE06 and competing phases, with our own scripts for the search, the relaxations and the size correction", "known_error": "As it's run here, 10 levels of interstitial hydrogen were 0.07 eV from measured ones on average, or 25% of their mean depth, and mostly too deep. The tests of the method as it's run here weren't blind: the calculation, and our rules for which values count, were refined after results on those cases had been seen, though nothing was fitted to them. With earlier builds and no larger supercell, a blind test passed our mark on hydrogen in eight semiconductors, whose depths were 0.07 eV from measured ones on average (17% of the mean depth). In wide gaps hydrogen came out deep where a shallow state is also seen. Formation energies were checked only for 8 interstitial 3d metals in Si, and were 0.43 eV (16%) from measured ones on average, and mostly too low.", "formation_energies": "They are VASP's, all lowered by 0.05 eV, which is our DFT code's difference from it on single points at a charge of +1, each with its own elements. That is because VASP's PAW files here are lighter."}, "values": {"host_band_gap_in_HSE06_eV": 7.18, "stable_charges": [1, -1], "transition_levels": [{"charges": "+1/-1", "above_valence_band_eV": 5.07, "below_conduction_band_eV": 2.11}], "formation_energy_with_fermi_level_at_valence_band_top_eV": {"+1": -1.41, "0": 3.96, "-1": 8.74}, "formation_energy_with_fermi_level_in_mid_gap_eV": 2.18, "growth_for_these_energies": {"favours_the_defect": "most", "chemical_potentials_from_elements_at_0_K_eV": {"H": -0.71}, "in_equilibrium_with": ["H₂ gas at 1000 K and 1 bar"]}, "capture_of_a_carrier": {"charge_before": -1, "captures": "hole", "zero_phonon_line_eV": 4.78, "relaxation_energy_eV": 1.57, "mean_phonon_energy_meV": 77, "huang_rhys_factor": 20.3, "classical_barrier_to_nonradiative_capture_eV": 1.64, "emission_peak_if_radiative_eV": 3.21, "emission_width_at_300_K_eV": 0.86}}, "bader_charges": {"method": "Bader's partition of r²SCAN's density in our DFT code, on VASP's structures and spins, in units of e. They are usually much smaller than formal charges.", "by_the_cell's_charge": {"+1": {"guest": 0.58, "nearest_neighbours": [{"element": "O", "count": 1, "mean_charge": -1.52, "in_the_perfect_crystal": -1.73}]}, "−1": {"guest": -0.77, "nearest_neighbours": [{"element": "Mg", "count": 2, "mean_charge": 1.73, "in_the_perfect_crystal": 1.75}]}}}, "second_code": {"method": "Our DFT code repeated the stable states in r²SCAN as single points on VASP's structures and spins, with its own PAW files and its own energies of the elements. It then searched each for a lower electronic state, with the spin free and the atoms held. The structures, the band edges, any change in a larger supercell and any hydrogen-like estimate are taken from the first calculation, so those aren't checked.", "levels_above_valence_band": {"(+1/−1)": {"VASP_eV": 5.07, "dft_eV": 5.09, "difference_as_percent_of_the_gap": 0.2}}, "formation_energy_from_the_elements_in_mid_gap": {"VASP_eV": 1.52, "dft_eV": 1.47, "difference_as_percent": -3.3}, "search_by_charge": {"+1": "It found no state more than 0.05 eV lower.", "−1": "It found no state more than 0.05 eV lower."}}}, "HSE06": {"method": {"name": "HSE06 supercell at one k-point, with the atoms relaxed from where r²SCAN left them after a search in PBEsol, and corrected for its size, with r²SCAN's changes of energy in a larger supercell of 182 atoms", "program": "Our DFT code, after the semilocal runs in VASP 6.6.1, with our own scripts for the search, the relaxations and the size correction", "known_error": "As it's run here, 10 levels of interstitial hydrogen were 0.06 eV from measured ones on average, or 23% of their mean depth. The tests of the method as it's run here weren't blind: the calculation, and our rules for which values count, were refined after results on those cases had been seen, though nothing was fitted to them. With an earlier build of VASP, no larger supercell and the atoms held, a blind test passed our mark on hydrogen in eight semiconductors, whose depths were 0.09 eV from measured ones on average (20% of the mean depth). In wide gaps hydrogen came out deep where a shallow state is also seen."}, "values": {"host_band_gap_eV": 7.18, "stable_charges": [1, -1], "transition_levels": [{"charges": "+1/-1", "above_valence_band_eV": 5.08, "below_conduction_band_eV": 2.11}]}}, "DD-RSH-CAM": {"method": {"name": "DD-RSH-CAM supercell at one k-point, with the atoms relaxed from where r²SCAN left them after a search in PBEsol, and corrected for its size, with r²SCAN's changes of energy in a larger supercell of 182 atoms", "program": "Our DFT code, after the semilocal runs in VASP 6.6.1, with our own scripts for the search, the relaxations and the size correction", "known_error": "As it's run here, 10 levels of interstitial hydrogen were 0.18 eV from measured ones on average, or 67% of their mean depth, and mostly too deep. We count that as a miss. The tests of the method as it's run here weren't blind: the calculation, and our rules for which values count, were refined after results on those cases had been seen, though nothing was fitted to them. With an earlier build of VASP, no larger supercell and the atoms held, a blind test passed our mark on hydrogen in eight semiconductors, whose depths were 0.13 eV from measured ones on average (29% of the mean depth). In wide gaps hydrogen came out deep where a shallow state is also seen."}, "values": {"host_band_gap_eV": 9.23, "stable_charges": [1, -1], "transition_levels": [{"charges": "+1/-1", "above_valence_band_eV": 6.56, "below_conduction_band_eV": 2.68}]}}}, "agreement": "The functionals r²SCAN, HSE06 and DD-RSH-CAM agree that this defect can turn positive (a donor level) or negative (an acceptor level), and that it is stable at a charge of +1 and −1. A level counts here however deep it is, and needn't dope the crystal. The one level that can be compared is (+1/−1): r²SCAN, HSE06 and DD-RSH-CAM put it 71%, 71% and 71% of the way up their gaps, and differ by under 1% of the gap. These results aren't independent: the hybrids start from r²SCAN's structures and spins, or from each other's, and try no other charge, and r²SCAN takes HSE06's band edges.", "formation_energy_from_the_elements_in_mid_gap": {"about": "The guest comes from its element at 0 K, and any atom that it replaces returns to its own, so no compound limits their chemical potentials. The Fermi level is in the middle of HSE06's gap, and each method has its own lowest charge there. The elements have r²SCAN's structures and magnetic orders in each method, but for weak moments and moves worth under 0.05 eV, and any change that r²SCAN found in a larger supercell is added in each. Unless it's noted otherwise, the r²SCAN and rev-vdW-DF2 values are VASP's, shifted by our DFT code's difference from it on single points in r²SCAN. The HSE06 value comes from the same code and supercells as its levels, with no dispersion forces. The rev-vdW-DF2 value comes from single points in VASP on r²SCAN's structures and spins, at each charge within 0.5 eV of the lowest in r²SCAN. HSE06's and rev-vdW-DF2's formation energies haven't been checked against measurements.", "r²SCAN": {"program": "VASP, shifted towards our DFT code", "charge": 1, "energy_eV": 1.47}, "HSE06": {"program": "our DFT code", "charge": 1, "energy_eV": 1.44, "by_charge_with_fermi_level_at_valence_band_top_eV": {"+1": -2.15, "−1": 8.0}}, "rev-vdW-DF2": {"program": "VASP, shifted towards our DFT code", "charge": 1, "energy_eV": 1.51}, "agreement": {"on_the_sign": "they agree", "spread_eV": 0.07, "spread_as_percent_of_the_mean_size": 5}}, "explaining_quantities": {"about": "These are for the first supercell, and the charges that came out stable, except those whose energy is only an estimate. Each functional relaxes from the last one's structure, and stops once it's predicted to gain under 8 meV more (16 in r²SCAN, after its first step), so distances may be a few hundredths of an Å off its own minimum, or still the last one's. One k-point can split bonds that should be equal, by as much as 6% for a soft centre in a narrow gap, and so a splitting of that size doesn't show a real distortion. A guest's move off its site may be false too. Orbitals are Kohn–Sham ones at the supercell's one k-point, which misses the band edges, and count from that functional's own valence-band top with no correction for the cell's charge, so they aren't transition levels. The nearest atoms needn't all be bonded.", "host_band_edges_on_r²SCAN's_structure_with_the_mean_potentials_aligned": {"r²SCAN": {"valence_band_top_eV": 0.0, "conduction_band_bottom_eV": 6.2}, "HSE06": {"valence_band_top_eV": -0.86, "conduction_band_bottom_eV": 6.32}}, "host_static_permittivity_in_r²SCAN_principal_values": [8.0, 8.0, 8.0], "r²SCAN": {"moments_and_shares": "within VASP's atomic spheres", "by_charge": {"+1": {"nearest_atoms_Å": {"O": [0.99, 1.76], "Al": [1.97], "Mg": [2.09]}, "largest_move_of_a_host_atom_Å": 0.26, "the_cell's_moment_μB": 0, "highest_filled_orbital": {"eV": -0.04, "percent_on_the_guest": 0}, "lowest_empty_orbital": {"eV": 6.78, "percent_on_the_guest": 2}}, "-1": {"no_atom_moved_in_this_functional": true, "nearest_atoms_Å": {"Mg": [1.66, 1.66], "O": [2.24, 2.25]}, "largest_move_of_a_host_atom_Å": 0.13, "the_cell's_moment_μB": 0, "highest_filled_orbital": {"eV": 3.52, "percent_on_the_guest": 46}, "lowest_empty_orbital": {"eV": 7.1, "percent_on_the_guest": 1}}}}, "HSE06": {"moments_and_shares": "Hirshfeld's and Voronoi's, in our DFT code", "by_charge": {"+1": {"nearest_atoms_Å": {"O": [0.98, 1.77], "Al": [1.97], "Mg": [2.1]}, "largest_move_of_a_host_atom_Å": 0.26, "the_cell's_moment_μB": 0, "highest_filled_orbital": {"eV": -0.04, "percent_on_the_guest": 0}, "lowest_empty_orbital": {"eV": 7.8, "percent_on_the_guest": 3}}, "-1": {"nearest_atoms_Å": {"Mg": [1.64, 1.64], "O": [2.25, 2.26]}, "largest_move_of_a_host_atom_Å": 0.13, "the_cell's_moment_μB": 0, "highest_filled_orbital": {"eV": 3.52, "percent_on_the_guest": 60}, "lowest_empty_orbital": {"eV": 8.08, "percent_on_the_guest": 1}}}}, "DD-RSH-CAM": {"moments_and_shares": "Hirshfeld's and Voronoi's, in our DFT code", "by_charge": {"+1": {"nearest_atoms_Å": {"O": [0.97, 1.78], "Al": [1.97], "Mg": [2.1]}, "largest_move_of_a_host_atom_Å": 0.27, "the_cell's_moment_μB": 0, "highest_filled_orbital": {"eV": -0.05, "percent_on_the_guest": 0}, "lowest_empty_orbital": {"eV": 9.93, "percent_on_the_guest": 2}}, "-1": {"nearest_atoms_Å": {"Mg": [1.64, 1.64], "O": [2.25, 2.26]}, "largest_move_of_a_host_atom_Å": 0.13, "the_cell's_moment_μB": 0, "highest_filled_orbital": {"eV": 3.84, "percent_on_the_guest": 62}, "lowest_empty_orbital": {"eV": 10.19, "percent_on_the_guest": 0}}}}}, "structure": {"host": {"relaxed_in": "r²SCAN", "relaxed_by": "our DFT code", "origin_choice": 2, "cell": {"a": 8.085}, "sites": [["Mg", "8a", 0.125, 0.125, 0.125], ["Al", "16d", 0.5, 0.5, 0.5], ["O", "32e", 0.2636, 0.2636, 0.2636]], "starting_structure": "a measured one from the Crystallography Open Database"}, "defect_in_r²SCAN": {"supercell_vectors_Å": [[-8.085, -4.042, 4.042], [-4.042, 4.042, 8.085], [-4.042, 8.085, -4.042]], "the_16_nearest_atoms_from_the_guest_by_charge_Å": {"+1": [["O", 0.9, 0.02, -0.43], ["O", -0.83, -0.17, 1.54], ["Al", 1.11, -0.09, 1.63], ["Mg", -0.05, -1.22, -1.7], ["Al", 1.03, 2.0, -0.54], ["Mg", -2.05, 0.96, 0.49], ["O", -0.88, 2.05, -0.63], ["O", -1.08, -2.22, -0.43], ["O", 1.16, 1.8, 1.37], ["O", 0.95, -1.98, 1.61], ["Al", -0.97, -2.11, 1.48], ["O", -1.11, 0.04, -2.67], ["O", -3.11, -0.2, -0.64], ["O", 2.95, 0.0, 1.34], ["Al", 3.21, -0.09, -0.53], ["O", 0.92, 2.05, -2.43]], "-1": [["Mg", 0.98, 0.94, 0.96], ["Mg", -0.94, -0.97, -0.96], ["O", -2.24, 0.09, 0.11], ["O", -0.08, 2.25, -0.1], ["O", -0.09, -0.13, 2.25], ["O", 0.13, 0.09, -2.25], ["O", 2.26, -0.13, -0.12], ["O", 0.12, -2.27, 0.09], ["Al", -1.98, 1.99, 0.0], ["Al", 0.03, 2.0, -2.0], ["Al", -1.99, -0.02, 2.01], ["Al", 0.01, -2.03, 2.0], ["Al", 2.03, -0.02, -2.02], ["Al", 2.02, -2.03, -0.01], ["O", -1.88, 2.1, -1.9], ["O", -2.1, 1.89, 1.91]]}}}, "notes": {"on all the methods": ["Charges from +1 to −1 were calculated, in a supercell of 84 atoms whose images lie 9.9 Å apart. There, at one mean-value k-point, away from Γ, VASP relaxed 44 defect structures with PBEsol, and then, with r²SCAN, the best at each charge that the defect held. A relaxation stops, often at its first step in the second functional, once it is predicted to gain under 4 meV more in the first or 8 meV in the second (16 after its first step), and that gain is counted. One that runs out of steps may have up to 50 meV left. The size correction (after Kumagai and Oba) uses a static permittivity of 8.0. Of the structures in PBEsol, 28 began from random places, at charges of +1, 0 and −1. Where PBEsol left other forms near the best there, the lowest few were relaxed in r²SCAN too. Last, four in PBEsol began from the best structure of a nearby charge. That stage found no clearly lower state that is counted.", "Only its likeliest places and some random ones were calculated, so a lower one may have been missed.", "Only the nearest neighbours are listed, so longer bonds may be left out.", "Every value leaves out spin–orbit coupling, which in r²SCAN hardly changes the host's gap.", "The host was relaxed with its symmetry kept. On a coarser k-mesh that both codes took, VASP's gap with the supercell's PAW files differs from our DFT code's in HSE06 by −0.018 eV (−0.3%), and in DD-RSH-CAM by −0.079 eV (−0.9%). The conduction-band bottom is set by our DFT code's gap, so depths below it from VASP's cells would change by as much against VASP's own.", "DD-RSH-CAM's share of exact exchange comes from the electronic permittivity in r²SCAN, and wasn't made self-consistent. Fitted to the screening in the random-phase approximation on r²SCAN's bands, its inverse range is 1.50 Å⁻¹.", "The search can still miss a lower structure. In 91 settled defects of a random sample, twelve further random starting structures at each charge that they held lowered the least energy at some Fermi level by over 0.1 eV in 11, in r²SCAN's first supercell. The median of those falls was 0.4 eV (17% of the gap), and the largest 1.9 eV. Counting unstable charges too, 27 of 424 states fell by over 0.1 eV. This record's values include no such further random structures.", "To scale any error here, 0.1 eV is 1.4% of this crystal's gap in HSE06. The tests and other runs of ours that the methods' notes cite mostly used earlier builds of the programs."], "on r²SCAN": ["Aligned by the mean electrostatic potential, HSE06's valence-band top lies 0.86 eV below r²SCAN's, and its conduction-band bottom 0.11 eV above r²SCAN's, whose gap is 6.20 eV with the supercell's settings. Unless it is said below, a deep level stays put while those edges move, so its depth changes by that edge's shift.", "With r²SCAN, VASP also relaxed the states that are stable or nearly so in a larger supercell, of 182 atoms whose images lie 12.8 Å apart, and corrected them likewise. That changed their energies by 0.00 eV at +1, 0.00 eV at 0 and +0.01 eV at −1. The results include those changes, while the structures and the relaxation that follows a capture are the first cell's. Any other charge takes the change of the nearest one that was repeated. Counting from the valence-band top, the first cell alone gave (+1/−1) at 5.07 eV.", "The level (+1/−1) takes more than one electron at once (negative U), and there the charge 0 lies 0.30 eV higher.", "At a charge of +1, it has 1 O at 0.99 Å. At a charge of −1, it has 2 Mg at 1.66 Å.", "At a charge of −1 the defect can capture a hole from the valence-band top, which frees 4.78 eV. The atoms then move, by 1.8 amu^½ Å in mass-weighted distance, and give 1.57 eV to phonons, so the emission peaks at 3.21 eV. Of that relaxation, 0.46 eV is the correction for the cell's size, mostly for the ions' polarisation beyond it. The motion and its forces are only those within the cell. By the forces that set off that motion, the phonons' mean energy is 77 meV, and so the Huang–Rhys factor is 20. That makes the band 0.82 eV wide at half its height in the cold, and 0.86 eV at 300 K. The two states' parabolas cross 1.6 eV up, which is the classical barrier to capture without light. Any error in HSE06's gap passes into these energies. This capture is at the level (0/−1), 4.78 eV above the valence-band top and 2.41 eV below the conduction-band bottom. That isn't among the levels above, since the state at a charge of 0 misses being stable by 0.30 eV where it comes nearest. In that state, with one unpaired electron and 55% of the atoms' spin on one H, it has 2 Mg at 1.82 Å and 6 O at 2.14 to 2.19 Å. Stiff modes rule the phonons' mean energy, so the Huang–Rhys factor is a lower bound. The hole is taken from its band's edge, though by this method it first traps itself in this crystal, by 0.67 eV, which would lower the zero-phonon line by as much. In our tests of an earlier version of this method in GaN, emission peaks were 0.15 to 0.9 eV too low, or 4 to 26% of its gap.", "H₂ is taken as no richer than at 1000 K and 1 bar, and all else is at 0 K. With the Fermi level less than 1.41 eV above the valence-band top its energy is below zero, so it would form until it had pushed the Fermi level back.", "HSE06 often makes so wide a gap too narrow, by a few tenths of an eV or, in the widest, by over 2 eV, so levels may lie further from one edge or both than is given, and one just inside the true gap may be missed. The edges' error also passes into the formation energies of charged states, and of those with a shallow or localised carrier.", "The chemical potentials rest on energies at 0 K in r²SCAN, by our DFT code, of the elements, the host and any competing phases, each relaxed within its symmetry and searched for lower magnetic states in small cells. Those phases were picked from lists of known and predicted crystals by earlier calculations and learned potentials' estimates, so one may have been missed. Unmeasured cells that seem to be only the host with a little of the guest weren't counted."], "on HSE06": ["Our DFT code then relaxed the perfect cell and three of the defect's structures in HSE06, on the same lattice. The perfect cell's atoms hardly moved. The valence-band top and the gap of 7.18 eV are HSE06's by our DFT code for the crystal's own cell, whose atoms were relaxed likewise, but on a k-mesh and with its symmetry kept. That hardly changed the gap.", "At each structure's end our DFT code searched for a lower electronic state, with the net spin free. The atoms were held in that search, so it can miss a state that is lower only once they have moved. For the states that count it found none more than 0.03 eV lower.", "With r²SCAN, VASP also relaxed the states that are stable or nearly so in a larger supercell, of 182 atoms whose images lie 12.8 Å apart, and corrected them likewise. That changed their energies by 0.00 eV at +1, 0.00 eV at 0 and +0.01 eV at −1. HSE06 wasn't run in that cell, and its energies at those charges are given the same changes. Any other charge takes the change of the nearest one that was repeated.", "As the Fermi level rises through the gap, the defect's charge goes from +1 to −1. (+1/−1) lies 5.08 eV above the valence-band top and 2.11 eV below the conduction-band bottom. It takes more than one electron at once (negative U), and there the charge 0 lies 0.50 eV higher.", "Counting from the valence-band top, the study from r²SCAN's energies, in the same gap, has (+1/−1) at 5.07 eV.", "At a charge of +1, it has 1 O at 0.98 Å. At a charge of −1, it has 2 Mg at 1.64 Å.", "The defect's own relaxation in HSE06 gained 0.01 eV at +1, 0.00 eV at 0 and 0.01 eV at −1.", "From H₂ gas at 1000 K and 1 bar, whatever else that would form, H⁺ costs −1.44 eV with the Fermi level at the valence-band top.", "HSE06 often makes so wide a gap too narrow, by a few tenths of an eV or, in the widest, by over 2 eV, so levels may lie further from one edge or both than is given, and one just inside the true gap may be missed."], "on DD-RSH-CAM": ["Our DFT code then relaxed the perfect cell and three of the defect's structures in DD-RSH-CAM, on the same lattice. The perfect cell's atoms moved by up to 0.01 Å, which gained 0.05 eV, and the defect's structures were given the same moves beforehand. The valence-band top and the gap of 9.24 eV are DD-RSH-CAM's by our DFT code for the crystal's own cell, whose atoms were relaxed likewise, but on a k-mesh and with its symmetry kept. That narrowed the gap by 0.02 eV. DD-RSH-CAM's share of exact exchange falls from 100% at short range to 34% at long range, which is the inverse of the crystal's electronic permittivity, and is half way between at 0.3 Å.", "At each structure's end our DFT code searched for a lower electronic state, with the net spin free. The atoms were held in that search, so it can miss a state that is lower only once they have moved. For the states that count it found none more than 0.03 eV lower.", "With r²SCAN, VASP also relaxed the states that are stable or nearly so in a larger supercell, of 182 atoms whose images lie 12.8 Å apart, and corrected them likewise. That changed their energies by 0.00 eV at +1, 0.00 eV at 0 and +0.01 eV at −1. DD-RSH-CAM wasn't run in that cell, and its energies at those charges are given the same changes. Any other charge takes the change of the nearest one that was repeated.", "As the Fermi level rises through the gap, the defect's charge goes from +1 to −1. (+1/−1) lies 6.56 eV above the valence-band top and 2.68 eV below the conduction-band bottom. It takes more than one electron at once (negative U), and there the charge 0 lies 0.62 eV higher.", "Counting from the valence-band top, the study from r²SCAN's energies, in HSE06's gap of 7.2 eV, has (+1/−1) at 5.07 eV. That puts (+1/−1) 2.11 eV below HSE06's conduction-band bottom.", "At a charge of +1, it has 1 O at 0.97 Å. At a charge of −1, it has 2 Mg at 1.64 Å.", "The defect's own relaxation in DD-RSH-CAM gained 0.03 eV at +1, 0.00 eV at 0 and 0.01 eV at −1.", "From H₂ gas at 1000 K and 1 bar, whatever else that would form, H⁺ costs −3.05 eV with the Fermi level at the valence-band top.", "In our tests on oxides of Zn, Cd or main-group metals, DD-RSH-CAM's gap was usually wider than the measured one, in nine of them by 0.7 eV on average. So this gap may be too wide, and levels may lie nearer one edge or both than is given."]}, "run_times": ["HSE06 single point, with a search for lower states, in our DFT code (84 atoms): 163 s on 8 vCPUs (AMD EPYC).", "HSE06 relaxation, with a search for lower states, in our DFT code, 4 runs (84 to 85 atoms): 75 to 556 s each on 8 vCPUs (AMD EPYC, Intel Xeon).", "HSE06 band edges of the host in our DFT code (14 atoms): 12 s on 16 vCPUs (AMD EPYC).", "HSE06 relaxation of the host's own cell in our DFT code (14 atoms): 20 s on 8 vCPUs (AMD EPYC).", "HSE06 band edges of the host in our DFT code (14 atoms): 80 s on 8 vCPUs (Intel Xeon).", "DD-RSH-CAM single point, with a search for lower states, in our DFT code (84 atoms): 335 s on 8 vCPUs (AMD EPYC).", "DD-RSH-CAM relaxation, with a search for lower states, in our DFT code, 4 runs (84 to 85 atoms): 305 to 806 s each on 8 vCPUs (AMD EPYC, Intel Xeon).", "DD-RSH-CAM band edges of the host in our DFT code (14 atoms): 18 s on 16 vCPUs (AMD EPYC).", "DD-RSH-CAM relaxation of the host's own cell in our DFT code (14 atoms): 108 s on 8 vCPUs (Intel Xeon).", "DD-RSH-CAM band edges of the host in our DFT code (14 atoms): 52 s on 8 vCPUs (AMD EPYC).", "HSE06 single point of a reference in our DFT code (2 atoms): 5 s on 8 vCPUs (AMD EPYC).", "DD-RSH-CAM single point of a reference in our DFT code (2 atoms): 38 s on 8 vCPUs (Intel Xeon).", "r²SCAN single point, with a search for lower states, in our DFT code, 3 runs (84 to 85 atoms): 30 to 141 s each on 8 vCPUs (AMD EPYC, Intel Xeon).", "r²SCAN single point of a reference in our DFT code (2 atoms): 4 s on 8 vCPUs (AMD EPYC)."]}